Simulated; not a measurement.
{"formula": "Rb4ICl3", "space_group": "I4/mmm", "property": "refractive index and optical absorption", "method": {"name": "r²SCAN+rVV10 by independent particles, moved to HSE06's gap, without excitons, local fields, phonons or spin–orbit coupling", "program": "dft", "known_error": "In our tests on 54 crystals with direct gaps over 1.2 eV, it missed the refractive index measured below the gap by 3% on average, while Abbe numbers were about a quarter too high, and absorption near the edge was often only half the measured."}, "notes": ["If p, d or f levels of I form a band edge, spin–orbit coupling mixes them, which can shrink the spread between polarisations.", "The onsets rest on HSE06's gap, which is too narrow in such halides, and leave out excitons, which lower a real edge and so take back part of that error. In our tests on five, that gap lay from 1.5 eV under the measured edge of absorption to 0.3 above it.", "The remaining notes are on the crystal's structure and ground state.", "The gap of a halide in r²SCAN+rVV10 is typically 25 to 35% too narrow, by our tests.", "With spin–orbit coupling a gap in r²SCAN+rVV10 is usually too narrow, so it needn't be nearer the real one than the gap without."], "caution": "Some of these results are doubtful; see the notes after them.", "structure": {"cell": {"a": 6.804, "c": 13.472}, "sites": [["Rb", "4c", 0, 0.5, 0], ["Rb", "4e", 0, 0, 0.2642], ["I", "2a", 0, 0, 0], ["Cl", "2b", 0, 0, 0.5], ["Cl", "4d", 0, 0.5, 0.25]], "relaxed_in": "r²SCAN+rVV10", "starting_structure": "a calculated one from the Alexandria database"}, "values": {"refractive_index_at_long_wavelengths": 1.59, "electronic_permittivity": 2.52, "refractive_index_at_589_nm": 1.61, "birefringence_at_long_wavelengths": 0.001, "birefringence_at_589_nm": 0.001, "abbe_number": 39, "onset_of_direct_absorption_at_1_per_μm_eV": 5.53, "onset_above_band_gap_eV": 0.08, "onset_of_direct_absorption_at_10_per_μm_eV": 6.43, "direct_absorption_at_589_nm_per_μm": 0, "efficiency_of_an_ideal_solar_cell_0.5_μm_thick_by_direct_absorption_percent": 0.0}, "ground_state": {"method": "r²SCAN+rVV10", "program": "dft", "energy_above_hull_meV_per_atom": 39, "magnetic_order": "none"}, "notes_on_the_results": {"notes": ["Every transition is moved up by 0.62 eV, which makes the least direct gap 5.47 eV, as in HSE06. That is also its band gap, to within 0.02 eV.", "The transition across r²SCAN+rVV10's least direct gap, at Γ, is allowed: its Kane energy 2|p|²/m is 2.38 eV, as a mean over polarisations (3.6 across c and 0.00 along c). That is summed over the 2 transitions within about 0.03 eV of the lowest. Another strong transition lies only 0.13 eV higher, and isn't counted.", "Some polarisation reaches 1 per μm at 5.50 eV, and at 5.61 eV all of them do, a spread of 0.12 eV. By axis, it is first reached at 5.50 eV across c and 5.61 eV along c.", "Up to 12 eV, the mean ε₂, smoothed by 0.1 eV, has peaks of 3.3 at 8.1 eV and 3.2 at 11.0 eV.", "Spin–orbit coupling, which is left out, narrows the least direct gap by 0.30 eV, and may move the onsets by as much."]}, "run_times": {"this_property": ["HSE06 single point with band energies (8 atoms, 16 k-points, bands at 2 k-points): 16 s on 16 vCPUs (Intel Xeon).", "r²SCAN+rVV10 single point with independent-particle optics (8 atoms, 75 k-points, 90 bands, k·p interpolation between the k-points): 38 s on 4 vCPUs (Intel Xeon).", "r²SCAN+rVV10 single point with independent-particle optics (8 atoms, 75 k-points, 1 k-point for the optics, 28 empty bands): 37 s on 4 vCPUs (Intel Xeon).", "Together these used 9.3 vCPU-minutes."]}}